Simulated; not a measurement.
{"material": "amorphous B₀.₇Si₀.₃O₁N₀.₄₃ on Si", "family": "amorphous insulators on silicon, germanium and other cubic channels", "design": {"channel": "Si", "host": "B", "guest": "Si", "share": 0.3, "nitrogen": 0.3}, "what": "one periodic stack of amorphous B₀.₇Si₀.₃O₁N₀.₄₃ and Si(001), with two interfaces", "formula": "B42N30O70Si106", "method": "A stack is periodic, with two abrupt interfaces on Si(001), and has no native oxide, interlayer, hydrogen or fixed charge. The insulator has just enough extra anions to take the electrons of the faces' cut bonds. The insulator was melted and quenched between the faces by the learned potential PET-MAD, with every mass set to 25 u, under restraints that keep the channel whole, its back bonds free of anions, the anions apart and the film unpolarised. Then r²SCAN relaxed it for up to about eight steps at one k-point, with the channel's inner planes held, and lined up the two sides by the potentials at their atoms. The insulator's edges are medians over 6 cells of the glass alone, which PET-MAD quenched and r²SCAN relaxed. They are from PBE0 with 1/ε∞ of exact exchange, in one snapshot of PET-MAD's zero-point and 300 K vibrations. The channel's edges are HSE06's at r²SCAN's lattice, with the valence edge raised as spin–orbit coupling raises r²SCAN's. The code is our DFT code, but for the channel's lattice and spin–orbit shift and the glass's ε∞, which are VASP's.", "check_against_measurements": {"summary": "This method failed its check, against internal photoemission from one group on 12 channels and photoemission from seven groups on silicon. Between channels, a change in the insulator's conduction edge over the channel's valence edge was 0.68 eV off (root mean square), where 0.5 was allowed and predicting no change gives 0.70. A change of insulator was 0.69 eV off for electrons, against 0.64, and 0.87 for holes, against 0.92. Without silica, both were about twice as far off as predicting no change. Against internal photoemission, the conduction edges of insulators other than silica lay 0.5 eV too low on silicon, on average, and 0.5 eV too high on germanium. Barriers for holes were 0.7 eV too high on average, and Al₂O₃'s and HfO₂'s on silicon 0.9 to 2.3 eV too high. Nine of the alloy channels weren't compared, SiGe among them. The channel's gap, which the barrier for electrons subtracts, is unchecked, as are the density, the permittivity and the bonds.", "properties": {}}, "caveats": ["The potential feels no long-range field, and it sets where the ions near the interface end up, and so the interface's dipole. Melting eight pairs again in r²SCAN moved their mean barriers by up to 0.7 eV, and the standard errors leave that out.", "A stack has a gap if r²SCAN gives it over 0.3 eV at its one k-point. The others are averaged in, and the mean is unsound if they are the majority.", "By our own rule, a cell is partly crystallised if its cations' strongest Bragg peak is over half a perfect crystal's. Glassy ones have 0.15 to 0.4 of it, and some lie between.", "The hybrid's gaps of these glasses can miss those of real films by about 2 eV either way. Silica's is 9.9 eV against a measured 8.9 (Afanas'ev and Stesmans, 2000)."], "this_stack": {"electron_barrier_ev": 3.226, "hole_barrier_ev": 3.54, "r2scan_gap_at_one_k_point_ev": 0.037}, "mean_of_all_stacks": {"electron_barrier_ev": 3.268, "hole_barrier_ev": 3.485, "percent_with_a_gap": 50.0}, "partly_crystallised": false, "strongest_bragg_peak_of_the_cations": 0.193, "mean_atom_of_the_channel_faces": {"bonds_to_insulator_anions": 2.125, "bonds_to_insulator_cations": 0.188, "bonds_along_the_face": 0.0, "share_with_under_four_bonds": 0.0}, "largest_force_left_ev_angstrom": 0.126, "quench_ps": 13.8, "structure_from_learned_potential": {"lattice_angstrom": [[10.88, 0.0, 0.0], [0.0, 10.88, 0.0], [0.0, 0.0, 31.883]], "sites_fractional": [["Si", 0.0158, 0.9896, 0.4288], ["Si", 0.16, 0.2214, 0.4458], ["Si", 0.0378, 0.5364, 0.4317], ["Si", 0.2391, 0.7514, 0.4258], ["Si", 0.4915, 0.0195, 0.4303], ["Si", 0.7231, 0.2105, 0.4296], ["Si", 0.5139, 0.5355, 0.4306], ["Si", 0.7312, 0.7286, 0.4306], ["Si", 0.1258, 0.3684, 0.3896], ["Si", 0.373, 0.1209, 0.3796], ["Si", 0.1274, 0.8712, 0.3771], ["Si", 0.3754, 0.6311, 0.3839], ["Si", 0.626, 0.3769, 0.3907], ["Si", 0.8704, 0.1106, 0.3837], ["Si", 0.6166, 0.8744, 0.3899], ["Si", 0.8782, 0.625, 0.3876], ["Si", 0.9954, 0.249, 0.3438], ["Si", 0.2497, 0.9999, 0.3387], ["Si", 0.9955, 0.7464, 0.3406], ["Si", 0.2509, 0.4954, 0.3438], ["Si", 0.5021, 0.2552, 0.3435], ["Si", 0.7426, 0.9925, 0.3422], ["Si", 0.5005, 0.7533, 0.3422], ["Si", 0.7512, 0.4975, 0.3444], ["Si", 0.125, 0.125, 0.2986], ["Si", 0.375, 0.375, 0.2986], ["Si", 0.125, 0.625, 0.2986], ["Si", 0.375, 0.875, 0.2986], ["Si", 0.625, 0.125, 0.2986], ["Si", 0.875, 0.375, 0.2986], ["Si", 0.625, 0.625, 0.2986], ["Si", 0.875, 0.875, 0.2986], ["Si", 0.0, 0.0, 0.2559], ["Si", 0.25, 0.25, 0.2559], ["Si", 0.0, 0.5, 0.2559], ["Si", 0.25, 0.75, 0.2559], ["Si", 0.5, 0.0, 0.2559], ["Si", 0.75, 0.25, 0.2559], ["Si", 0.5, 0.5, 0.2559], ["Si", 0.75, 0.75, 0.2559], ["Si", 0.125, 0.375, 0.2133], ["Si", 0.375, 0.125, 0.2133], ["Si", 0.125, 0.875, 0.2133], ["Si", 0.375, 0.625, 0.2133], ["Si", 0.625, 0.375, 0.2133], ["Si", 0.875, 0.125, 0.2133], ["Si", 0.625, 0.875, 0.2133], ["Si", 0.875, 0.625, 0.2133], ["Si", 0.0, 0.25, 0.1706], ["Si", 0.25, 0.0, 0.1706], ["Si", 0.0, 0.75, 0.1706], ["Si", 0.25, 0.5, 0.1706], ["Si", 0.5, 0.25, 0.1706], ["Si", 0.75, 0.0, 0.1706], ["Si", 0.5, 0.75, 0.1706], ["Si", 0.75, 0.5, 0.1706], ["Si", 0.125, 0.125, 0.128], ["Si", 0.375, 0.375, 0.128], ["Si", 0.125, 0.625, 0.128], ["Si", 0.375, 0.875, 0.128], ["Si", 0.625, 0.125, 0.128], ["Si", 0.875, 0.375, 0.128], ["Si", 0.625, 0.625, 0.128], ["Si", 0.875, 0.875, 0.128], ["Si", 0.9982, 0.0046, 0.0854], ["Si", 0.2522, 0.2458, 0.0857], ["Si", 0.0013, 0.5007, 0.0868], ["Si", 0.2454, 0.7526, 0.086], ["Si", 0.4988, 0.0037, 0.0835], ["Si", 0.7451, 0.2509, 0.0831], ["Si", 0.4975, 0.5025, 0.0852], ["Si", 0.7449, 0.7533, 0.0872], ["Si", 0.1239, 0.3697, 0.046], ["Si", 0.3703, 0.1261, 0.0392], ["Si", 0.1267, 0.8835, 0.044], ["Si", 0.3701, 0.6292, 0.0442], ["Si", 0.6151, 0.3781, 0.0406], ["Si", 0.8681, 0.1179, 0.0409], ["Si", 0.6207, 0.87, 0.0428], ["Si", 0.8755, 0.6321, 0.0479], ["Si", 0.9799, 0.2653, 0.0031], ["Si", 0.2718, 0.9707, 0.9965], ["Si", 0.979, 0.7764, 0.0057], ["Si", 0.2592, 0.4859, 0.0042], ["Si", 0.4677, 0.2758, 0.9951], ["Si", 0.7636, 0.9704, 0.9989], ["Si", 0.4734, 0.7671, 0.9994], ["Si", 0.7674, 0.495, 0.0065], ["O", 0.0944, 0.3218, 0.7096], ["O", 0.9375, 0.0469, 0.4706], ["O", 0.6261, 0.6282, 0.4455], ["B", 0.7857, 0.3145, 0.5077], ["N", 0.2002, 0.5183, 0.9537], ["O", 0.5671, 0.0412, 0.9033], ["O", 0.5458, 0.3907, 0.6326], ["B", 0.2869, 0.9869, 0.5699], ["O", 0.7192, 0.2894, 0.6001], ["Si", 0.6333, 0.448, 0.8771], ["O", 0.9914, 0.5817, 0.635], ["O", 0.9569, 0.8303, 0.5208], ["O", 0.8893, 0.2101, 0.7032], ["Si", 0.0459, 0.8828, 0.7203], ["B", 0.2904, 0.4232, 0.9401], ["B", 0.1852, 0.4198, 0.8746], ["O", 0.4072, 0.0189, 0.5767], ["N", 0.0757, 0.3485, 0.8744], ["B", 0.861, 0.9918, 0.6204], ["O", 0.0404, 0.7569, 0.5834], ["O", 0.5261, 0.3442, 0.8769], ["B", 0.507, 0.7324, 0.794], ["Si", 0.6587, 0.7229, 0.8678], ["B", 0.7252, 0.1656, 0.6008], ["Si", 0.8491, 0.5507, 0.6578], ["Si", 0.4609, 0.7002, 0.5761], ["O", 0.6876, 0.4505, 0.8301], ["Si", 0.0111, 0.3616, 0.8249], ["B", 0.5251, 0.8674, 0.6788], ["O", 0.1974, 0.5234, 0.8495], ["N", 0.27, 0.3448, 0.5381], ["O", 0.5509, 0.0384, 0.8082], ["N", 0.6006, 0.5942, 0.8949], ["O", 0.9192, 0.5768, 0.5538], ["B", 0.8762, 0.1355, 0.8115], ["O", 0.6237, 0.0946, 0.5933], ["O", 0.2532, 0.9549, 0.5306], ["Si", 0.4951, 0.0606, 0.614], ["Si", 0.3722, 0.6578, 0.6688], ["B", 0.4437, 0.3056, 0.6338], ["O", 0.7615, 0.4137, 0.9029], ["O", 0.7756, 0.9128, 0.6377], ["B", 0.0351, 0.4276, 0.6993], ["B", 0.9869, 0.3627, 0.4923], ["O", 0.7199, 0.3142, 0.6734], ["O", 0.8046, 0.6854, 0.6737], ["Si", 0.0768, 0.6046, 0.9337], ["O", 0.4429, 0.0392, 0.4801], ["B", 0.9115, 0.821, 0.4807], ["B", 0.1836, 0.7792, 0.7823], ["N", 0.6404, 0.8531, 0.703], ["Si", 0.7967, 0.5412, 0.8145], ["N", 0.2922, 0.3786, 0.8987], ["B", 0.4657, 0.9521, 0.7997], ["O", 0.7522, 0.1107, 0.8142], ["B", 0.9266, 0.169, 0.475], ["O", 0.4409, 0.1845, 0.6377], ["O", 0.2108, 0.9915, 0.6043], ["N", 0.8045, 0.2236, 0.4764], ["B", 0.6197, 0.6156, 0.9405], ["N", 0.6953, 0.0197, 0.9548], ["O", 0.2258, 0.6415, 0.6621], ["B", 0.3872, 0.8087, 0.7359], ["Si", 0.0385, 0.1781, 0.7052], ["N", 0.1764, 0.7523, 0.5251], ["Si", 0.1004, 0.6022, 0.6859], ["O", 0.7566, 0.5371, 0.7636], ["B", 0.4335, 0.5286, 0.5162], ["O", 0.1284, 0.3616, 0.7931], ["Si", 0.4348, 0.5059, 0.7483], ["B", 0.071, 0.0645, 0.7845], ["B", 0.5095, 0.1476, 0.4818], ["O", 0.1057, 0.6771, 0.8897], ["N", 0.4169, 0.7951, 0.6924], ["O", 0.7454, 0.4924, 0.6286], ["O", 0.1026, 0.1395, 0.9001], ["O", 0.4358, 0.5063, 0.4737], ["O", 0.1462, 0.6364, 0.4391], ["O", 0.5111, 0.9536, 0.649], ["O", 0.6738, 0.3588, 0.5176], ["N", 0.4919, 0.8523, 0.7658], ["O", 0.5366, 0.1988, 0.9576], ["B", 0.0663, 0.2554, 0.9092], ["O", 0.2274, 0.9741, 0.8867], ["B", 0.6572, 0.9483, 0.915], ["O", 0.0864, 0.8474, 0.7699], ["O", 0.7951, 0.7752, 0.475], ["O", 0.1852, 0.721, 0.8202], ["O", 0.0519, 0.713, 0.9672], ["O", 0.3522, 0.3934, 0.6295], ["O", 0.5574, 0.7584, 0.8306], ["B", 0.8354, 0.3164, 0.6893], ["N", 0.8944, 0.3669, 0.5262], ["O", 0.4697, 0.6245, 0.7792], ["O", 0.5372, 0.6778, 0.9641], ["B", 0.5521, 0.3481, 0.5228], ["N", 0.2948, 0.8418, 0.4629], ["O", 0.8346, 0.1071, 0.6063], ["O", 0.1358, 0.9076, 0.6792], ["N", 0.7302, 0.5625, 0.9585], ["N", 0.9037, 0.4337, 0.6904], ["O", 0.9098, 0.2573, 0.8157], ["O", 0.705, 0.9343, 0.7707], ["O", 0.173, 0.0877, 0.8099], ["Si", 0.0305, 0.6106, 0.5856], ["O", 0.3594, 0.1566, 0.863], ["B", 0.0568, 0.787, 0.5415], ["O", 0.418, 0.5542, 0.7011], ["N", 0.9468, 0.5139, 0.9304], ["Si", 0.7882, 0.8342, 0.6809], ["B", 0.1735, 0.0466, 0.9166], ["B", 0.6741, 0.0274, 0.7983], ["B", 0.1597, 0.6435, 0.8527], ["B", 0.6201, 0.8792, 0.7457], ["O", 0.9602, 0.0468, 0.8065], ["O", 0.7769, 0.6703, 0.8383], ["B", 0.3389, 0.2774, 0.5082], ["N", 0.4731, 0.2493, 0.51], ["O", 0.9791, 0.9565, 0.6199], ["N", 0.6877, 0.8369, 0.8989], ["N", 0.9959, 0.492, 0.4821], ["O", 0.3559, 0.9472, 0.8179], ["B", 0.9245, 0.4949, 0.522], ["O", 0.2823, 0.7721, 0.7541], ["O", 0.0452, 0.7158, 0.7101], ["B", 0.2375, 0.6476, 0.5404], ["O", 0.0891, 0.1365, 0.659], ["N", 0.5564, 0.4122, 0.7492], ["N", 0.0318, 0.2512, 0.4759], ["Si", 0.1074, 0.9992, 0.64], ["B", 0.658, 0.4707, 0.756], ["N", 0.8788, 0.3876, 0.9924], ["N", 0.3748, 0.8694, 0.9823], ["O", 0.142, 0.0784, 0.4335], ["N", 0.4436, 0.6105, 0.623], ["N", 0.3702, 0.6272, 0.5372], ["B", 0.6956, 0.3706, 0.6335], ["O", 0.9816, 0.8467, 0.4463], ["O", 0.8751, 0.8723, 0.9884], ["B", 0.2483, 0.8533, 0.5032], ["O", 0.1901, 0.0368, 0.9587], ["B", 0.4474, 0.4794, 0.626], ["O", 0.8961, 0.8904, 0.7099], ["B", 0.5946, 0.0981, 0.9407], ["B", 0.2156, 0.4379, 0.5536], ["Si", 0.3871, 0.3021, 0.8644], ["O", 0.2959, 0.4608, 0.7596], ["B", 0.8123, 0.5035, 0.9281], ["O", 0.9355, 0.4916, 0.8196], ["B", 0.952, 0.402, 0.9548], ["N", 0.0684, 0.0623, 0.7393], ["N", 0.361, 0.3844, 0.9771], ["Si", 0.2735, 0.0468, 0.8445], ["N", 0.0221, 0.2904, 0.9496], ["N", 0.1665, 0.5506, 0.5658], ["B", 0.2521, 0.3892, 0.7914], ["N", 0.5921, 0.1391, 0.446], ["O", 0.3398, 0.3461, 0.8187], ["O", 0.502, 0.4532, 0.5418], ["O", 0.2857, 0.24, 0.4714]]}, "structure_after_r2scan": {"lattice_angstrom": [[10.88, 0.0, 0.0], [0.0, 10.88, 0.0], [0.0, 0.0, 31.883]], "sites_fractional": [["Si", 0.0184, 0.9944, 0.4277], ["Si", 0.164, 0.2274, 0.4442], ["Si", 0.0419, 0.5422, 0.4303], ["Si", 0.2444, 0.7575, 0.4247], ["Si", 0.4943, 0.0185, 0.4314], ["Si", 0.7262, 0.212, 0.4292], ["Si", 0.5194, 0.5383, 0.43], ["Si", 0.7357, 0.7322, 0.43], ["Si", 0.1278, 0.3733, 0.3886], ["Si", 0.3802, 0.1158, 0.3793], ["Si", 0.1293, 0.8738, 0.3756], ["Si", 0.3792, 0.6332, 0.3832], ["Si", 0.6295, 0.3786, 0.3902], ["Si", 0.8717, 0.1139, 0.3825], ["Si", 0.6188, 0.8766, 0.3893], ["Si", 0.8802, 0.6271, 0.3869], ["Si", 0.9983, 0.2511, 0.3435], ["Si", 0.2513, 0.0022, 0.3381], ["Si", 0.9968, 0.7475, 0.3401], ["Si", 0.2527, 0.4983, 0.3435], ["Si", 0.5033, 0.2572, 0.3436], ["Si", 0.7441, 0.9941, 0.3419], ["Si", 0.5033, 0.7547, 0.3415], ["Si", 0.7526, 0.4997, 0.3438], ["Si", 0.125, 0.125, 0.2986], ["Si", 0.375, 0.375, 0.2986], ["Si", 0.125, 0.625, 0.2986], ["Si", 0.375, 0.875, 0.2986], ["Si", 0.625, 0.125, 0.2986], ["Si", 0.875, 0.375, 0.2986], ["Si", 0.625, 0.625, 0.2986], ["Si", 0.875, 0.875, 0.2986], ["Si", 0.0, 0.0, 0.2559], ["Si", 0.25, 0.25, 0.2559], ["Si", 0.0, 0.5, 0.2559], ["Si", 0.25, 0.75, 0.2559], ["Si", 0.5, 0.0, 0.2559], ["Si", 0.75, 0.25, 0.2559], ["Si", 0.5, 0.5, 0.2559], ["Si", 0.75, 0.75, 0.2559], ["Si", 0.125, 0.375, 0.2133], ["Si", 0.375, 0.125, 0.2133], ["Si", 0.125, 0.875, 0.2133], ["Si", 0.375, 0.625, 0.2133], ["Si", 0.625, 0.375, 0.2133], ["Si", 0.875, 0.125, 0.2133], ["Si", 0.625, 0.875, 0.2133], ["Si", 0.875, 0.625, 0.2133], ["Si", 0.0, 0.25, 0.1706], ["Si", 0.25, 0.0, 0.1706], ["Si", 0.0, 0.75, 0.1706], ["Si", 0.25, 0.5, 0.1706], ["Si", 0.5, 0.25, 0.1706], ["Si", 0.75, 0.0, 0.1706], ["Si", 0.5, 0.75, 0.1706], ["Si", 0.75, 0.5, 0.1706], ["Si", 0.125, 0.125, 0.128], ["Si", 0.375, 0.375, 0.128], ["Si", 0.125, 0.625, 0.128], ["Si", 0.375, 0.875, 0.128], ["Si", 0.625, 0.125, 0.128], ["Si", 0.875, 0.375, 0.128], ["Si", 0.625, 0.625, 0.128], ["Si", 0.875, 0.875, 0.128], ["Si", 0.0, 0.0029, 0.085], ["Si", 0.2528, 0.2449, 0.0854], ["Si", 0.003, 0.4992, 0.0865], ["Si", 0.2476, 0.7512, 0.0855], ["Si", 0.5006, 0.0012, 0.0832], ["Si", 0.7467, 0.2495, 0.0827], ["Si", 0.4996, 0.5001, 0.0846], ["Si", 0.7477, 0.7505, 0.0868], ["Si", 0.1249, 0.3685, 0.0448], ["Si", 0.3719, 0.1239, 0.0391], ["Si", 0.1276, 0.8804, 0.0431], ["Si", 0.3714, 0.6262, 0.0434], ["Si", 0.6172, 0.375, 0.0391], ["Si", 0.8698, 0.116, 0.04], ["Si", 0.6233, 0.8674, 0.0423], ["Si", 0.8779, 0.6292, 0.0466], ["Si", 0.9824, 0.2636, 0.0019], ["Si", 0.2741, 0.9691, 0.9958], ["Si", 0.9809, 0.7736, 0.0041], ["Si", 0.2618, 0.4825, 0.0031], ["Si", 0.4693, 0.2705, 0.9944], ["Si", 0.7659, 0.9668, 0.9981], ["Si", 0.4783, 0.7621, 0.9984], ["Si", 0.7711, 0.4917, 0.005], ["O", 0.1036, 0.3205, 0.7084], ["O", 0.9443, 0.0524, 0.4697], ["O", 0.6307, 0.6319, 0.4443], ["B", 0.7886, 0.3225, 0.5048], ["N", 0.2061, 0.517, 0.9524], ["O", 0.5642, 0.0314, 0.9028], ["O", 0.5567, 0.394, 0.6313], ["B", 0.2947, 0.991, 0.5678], ["O", 0.7142, 0.2863, 0.5936], ["Si", 0.6398, 0.4453, 0.8758], ["O", 0.0003, 0.5821, 0.6325], ["O", 0.9642, 0.8363, 0.5196], ["O", 0.9022, 0.205, 0.6991], ["Si", 0.0547, 0.8839, 0.719], ["B", 0.2955, 0.4198, 0.9389], ["B", 0.1897, 0.4161, 0.8741], ["O", 0.4147, 0.024, 0.5734], ["N", 0.0816, 0.3427, 0.8731], ["B", 0.8711, 0.9959, 0.6191], ["O", 0.0482, 0.7618, 0.582], ["O", 0.5331, 0.3407, 0.8756], ["B", 0.517, 0.7289, 0.7915], ["Si", 0.6654, 0.7205, 0.8662], ["B", 0.73, 0.1626, 0.597], ["Si", 0.8589, 0.5484, 0.6548], ["Si", 0.4582, 0.7081, 0.5763], ["O", 0.692, 0.4472, 0.8282], ["Si", 0.0194, 0.3566, 0.8236], ["B", 0.5339, 0.8652, 0.6762], ["O", 0.2024, 0.5198, 0.849], ["N", 0.2742, 0.3533, 0.5334], ["O", 0.5607, 0.0316, 0.8071], ["N", 0.6067, 0.5921, 0.8931], ["O", 0.9252, 0.5847, 0.5516], ["B", 0.8862, 0.1289, 0.8095], ["O", 0.635, 0.084, 0.5882], ["O", 0.256, 0.966, 0.5281], ["Si", 0.5068, 0.0571, 0.6107], ["Si", 0.3812, 0.6554, 0.6674], ["B", 0.4582, 0.3048, 0.6306], ["O", 0.7686, 0.4128, 0.9008], ["O", 0.7893, 0.9116, 0.6352], ["B", 0.0441, 0.4252, 0.6976], ["B", 0.9905, 0.3692, 0.4901], ["O", 0.7355, 0.3048, 0.6667], ["O", 0.8112, 0.6828, 0.6701], ["Si", 0.0823, 0.6037, 0.9326], ["O", 0.4496, 0.0419, 0.481], ["B", 0.9178, 0.826, 0.48], ["B", 0.1931, 0.7757, 0.7809], ["N", 0.6493, 0.8519, 0.7003], ["Si", 0.803, 0.5366, 0.8133], ["N", 0.2974, 0.3738, 0.8976], ["B", 0.4748, 0.9463, 0.7982], ["O", 0.7623, 0.105, 0.8125], ["B", 0.9322, 0.1742, 0.4745], ["O", 0.461, 0.1839, 0.6345], ["O", 0.2232, 0.9871, 0.6031], ["N", 0.8095, 0.2271, 0.4749], ["B", 0.6243, 0.6132, 0.939], ["N", 0.6947, 0.015, 0.9541], ["O", 0.2345, 0.6379, 0.6606], ["B", 0.3962, 0.8053, 0.7342], ["Si", 0.0511, 0.1756, 0.7035], ["N", 0.1848, 0.7612, 0.5237], ["Si", 0.1099, 0.6018, 0.6853], ["O", 0.7657, 0.5329, 0.7619], ["B", 0.4388, 0.5328, 0.5156], ["O", 0.1374, 0.3602, 0.7917], ["Si", 0.445, 0.5015, 0.7462], ["B", 0.0804, 0.0573, 0.7829], ["B", 0.5151, 0.1519, 0.4815], ["O", 0.113, 0.6766, 0.8884], ["N", 0.4259, 0.7932, 0.6903], ["O", 0.7614, 0.4867, 0.6237], ["O", 0.1037, 0.1331, 0.8987], ["O", 0.4407, 0.5098, 0.4727], ["O", 0.1488, 0.6444, 0.4359], ["O", 0.5191, 0.9494, 0.6455], ["O", 0.6759, 0.3731, 0.5098], ["N", 0.501, 0.8496, 0.7633], ["O", 0.533, 0.1922, 0.956], ["B", 0.0713, 0.2505, 0.9081], ["O", 0.2336, 0.9713, 0.8848], ["B", 0.6579, 0.9426, 0.9142], ["O", 0.0985, 0.8477, 0.7681], ["O", 0.801, 0.7801, 0.4738], ["O", 0.1921, 0.7151, 0.8181], ["O", 0.057, 0.714, 0.9654], ["O", 0.3633, 0.3886, 0.6247], ["O", 0.5655, 0.7558, 0.8281], ["B", 0.8485, 0.3101, 0.6845], ["N", 0.8957, 0.3758, 0.5229], ["O", 0.4807, 0.6211, 0.7764], ["O", 0.5398, 0.6757, 0.9622], ["B", 0.5574, 0.3557, 0.5203], ["N", 0.3009, 0.8492, 0.4612], ["O", 0.8409, 0.1121, 0.6062], ["O", 0.1422, 0.9034, 0.6768], ["N", 0.7334, 0.5589, 0.9569], ["N", 0.9144, 0.4293, 0.6865], ["O", 0.9219, 0.2502, 0.8121], ["O", 0.7146, 0.9308, 0.7683], ["O", 0.1825, 0.0824, 0.8076], ["Si", 0.0371, 0.6156, 0.5834], ["O", 0.3665, 0.1541, 0.8601], ["B", 0.0647, 0.7944, 0.5404], ["O", 0.4259, 0.5498, 0.6988], ["N", 0.9527, 0.512, 0.9287], ["Si", 0.7974, 0.8324, 0.6785], ["B", 0.1777, 0.0422, 0.9149], ["B", 0.6836, 0.0214, 0.797], ["B", 0.1665, 0.6402, 0.8517], ["B", 0.6288, 0.8764, 0.7435], ["O", 0.9695, 0.0394, 0.804], ["O", 0.7827, 0.6666, 0.8363], ["B", 0.3447, 0.2817, 0.5054], ["N", 0.4789, 0.2555, 0.5082], ["O", 0.9906, 0.9659, 0.6166], ["N", 0.6957, 0.8346, 0.8971], ["N", 0.0034, 0.4984, 0.4803], ["O", 0.3646, 0.9419, 0.8164], ["B", 0.9297, 0.5029, 0.5199], ["O", 0.2915, 0.7671, 0.7523], ["O", 0.0531, 0.7133, 0.7096], ["B", 0.2446, 0.6546, 0.5381], ["O", 0.1078, 0.1357, 0.6579], ["N", 0.5665, 0.4085, 0.7457], ["N", 0.0366, 0.2571, 0.4746], ["Si", 0.1191, 0.9985, 0.6385], ["B", 0.6674, 0.4663, 0.7539], ["N", 0.8822, 0.3849, 0.9899], ["N", 0.3803, 0.8685, 0.983], ["O", 0.1437, 0.085, 0.4301], ["N", 0.4505, 0.6094, 0.6207], ["N", 0.3772, 0.6343, 0.5349], ["B", 0.7079, 0.367, 0.6284], ["O", 0.9873, 0.852, 0.4453], ["O", 0.8766, 0.8689, 0.9865], ["B", 0.255, 0.8626, 0.5018], ["O", 0.1954, 0.032, 0.9569], ["B", 0.4558, 0.4781, 0.6232], ["O", 0.9052, 0.8875, 0.7076], ["B", 0.5921, 0.0904, 0.94], ["B", 0.2198, 0.4437, 0.5507], ["Si", 0.3935, 0.2997, 0.8635], ["O", 0.3058, 0.4576, 0.7579], ["B", 0.8174, 0.503, 0.9265], ["O", 0.9412, 0.4851, 0.8176], ["B", 0.9591, 0.4006, 0.9531], ["N", 0.078, 0.058, 0.7372], ["N", 0.3634, 0.3802, 0.9765], ["Si", 0.2821, 0.0425, 0.8429], ["N", 0.0296, 0.2884, 0.9486], ["N", 0.1723, 0.5573, 0.5629], ["B", 0.2611, 0.3881, 0.7904], ["N", 0.5949, 0.1408, 0.4447], ["O", 0.3494, 0.3468, 0.8175], ["O", 0.5075, 0.4579, 0.5409], ["O", 0.2933, 0.2402, 0.4684]]}, "definitions": "The barrier for holes is the channel's valence edge less the insulator's, and that for electrons is the insulator's conduction edge less the channel's. By our own rule, the glass's valence edge passes over one filled level for every 20 anions, which in oxides usually puts it 0.2 to 0.7 eV under the highest, and with nitrogen can put it further. Its conduction edge passes over up to as many empty levels that are spread over fewer than ten atoms.", "run_times": ["r²SCAN and HSE06 on the channel's crystal in our DFT code (8 atoms): 26 s on 16 vCPUs (Intel Xeon).", "melt, quench and vibrations of the glass with PET-MAD, 6 runs (129 atoms): 1,791 to 3,150 s each on 4 vCPUs (AMD EPYC, Intel Xeon).", "r²SCAN relaxation of the glass in our DFT code, 6 runs (129 atoms): 196 to 467 s each on 16 vCPUs (AMD EPYC, Intel Xeon).", "levels of the glass in our DFT code, once with HSE06 and twice with dielectric-dependent PBE0, 6 runs (129 atoms): 219 to 425 s each on 16 vCPUs (AMD EPYC, Intel Xeon).", "melt and quench of the insulator on the channel with PET-MAD, 10 runs (248 atoms): 648 to 3,205 s each on 16 vCPUs (AMD EPYC, Intel Xeon).", "r²SCAN relaxation of the stack in our DFT code, 10 runs (248 atoms): 106 to 314 s each on 16 vCPUs (AMD EPYC, Intel Xeon)."]}